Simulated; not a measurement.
{"formula": "K6MnSe4", "space_group": "P6_3mc", "property": "lattice thermal conductivity", "of": {"temperature_K": 600}, "method": {"name": "the phonons' Boltzmann equation with three-phonon, four-phonon and isotope scattering but none by spins, and wave-like tunnelling between branches, on forces from r²SCAN+rVV10", "program": "The DFT code, phono3py 4.13 and FourPhonon 1.3, with our own scripts for the force constants", "known_error": "In our tests near 300 K, some in PBEsol, crystals that were too anharmonic for this method or had imaginary modes came out at 0.3 to 4 times the measured value."}, "notes": ["The forces are those of the antiferromagnetic state that was calculated, at 0 K. Heat that the spins carry is left out, and so is their scattering of phonons. That scattering would lower the lattice's part, above all where the spins are disordered. In our test at 300 K, MnF₂, MnO and MnTe, and NiO and Fe₂O₃ with a U, came out at 0.7 to 1.4 times their measured conductivities, but Cr₂O₃ at 3.4 times.", "An element's sites are numbered in the order in which the structure lists them.", "Wavevectors q are in the reciprocal axes of the conventional cell.", "The remaining notes are on the crystal's structure and ground state.", "Without a U, the gap in r²SCAN+rVV10 of a compound with moments on an open d shell can be several times too narrow.", "r²SCAN+rVV10 can choose the wrong magnetic order, or give one to a crystal that really has none."], "caution": "Some of these results are doubtful; see the notes after them.", "values": {"conductivity_W_per_m_K": null}, "structure": {"cell": {"a": 10.207, "c": 7.835}, "sites": [["K", "6c", 0.1472, 0.8528, 0], ["K", "6c", 0.4732, 0.5268, 0.3186], ["Mn", "2b", "1/3", "2/3", 0.7016], ["Se", "2b", "1/3", "2/3", 0.0299], ["Se", "6c", 0.1948, 0.8052, 0.601]], "relaxed_in": "r²SCAN+rVV10", "starting_structure": "a measured one from the Crystallography Open Database"}, "ground_state": {"method": "r²SCAN+rVV10", "program": "dft", "energy_above_hull_meV_per_atom": 0, "magnetic_order": "antiferromagnetic"}, "notes_on_the_results": {"notes": ["The conductivity isn't settled, since in displacements as large as thermal motion's at 600 K the cubic forces are 37.1% of the harmonic ones, and we trust force constants of the lattice at rest only up to 30%. Its phonons' widths are on average 6.5% of their frequencies. The fitted force constants give no imaginary phonon.", "The solution itself came to 0.59 W/(m K), as a mean over directions. That and the figures below may be far off, and count as no values. In our tests, crystals that were too anharmonic mostly came out at 0.4 to 0.9 times their measured conductivities, but CuI at 4 times. The force constants were fitted to the forces in 64 randomly displaced supercells, with Born charges found by perturbation theory with PBEsol+U, on the crystal as relaxed in that, with a U of 3.9 eV on Mn.", "By direction, the solution came to 0.59 W/(m K) in the plane of a and b, and 0.58 along c.", "The heat capacity is 1.28 MJ/(m³ K). In displacements as large as classical thermal motion's, the cubic forces are 37% of the harmonic ones. The strongest bonds set that figure, which says little of a loosely held atom. Over all the modes, most of which carry little heat, the phonons' widths are on average 6.5% of their frequencies, and would be 3.8% without four-phonon scattering. Four-phonon collisions make 15% of the scattering of those that carry the heat.", "Half of the heat is carried by phonons below 28 cm⁻¹, and nine tenths below 82, in a spectrum that reaches 220 and whose widest gap runs from 182 to 195. Half is carried by free paths of over 9.0 nm, in modes that hold 0.70% of the heat capacity. Half is carried by phonons that are faster than 1.7 km/s, and half by those that live longer than 4.8 ps. These medians follow whichever modes still carry the heat, so more scattering can raise them.", "By frequency, in steps of 20 cm⁻¹ from zero, the shares of the heat are 27, 41, 15, 7, 4 and 2%, with 4% above 120. By branch, counted from the lowest at each wavevector, the first 6 carry 25, 20, 25, 3, 3 and 3%, and the other 60 together 21%.", "These are the 8 modes with the largest shares of the heat on this mesh of 343 wavevectors, each with its number of equivalent wavevectors, its frequency, speed and lifetime, and their joint share: branch 3 at q = (1/7, 0, 0), ×6, 20 cm⁻¹, 3.7 km/s, 12 ps, 7.2%; branch 3 at q = (1/7, 0, 1/7), ×12, 28 cm⁻¹, 3.2 km/s, 6.3 ps, 6.1%; branch 1 at q = (1/7, 0, 1/7), ×12, 15 cm⁻¹, 1.8 km/s, 19 ps, 5.2%; branch 1 at q = (1/7, 0, 0), ×6, 11 cm⁻¹, 2.0 km/s, 28 ps, 5.1%; branch 2 at q = (1/7, 0, 1/7), ×12, 16 cm⁻¹, 1.9 km/s, 11 ps, 3.5%; branch 2 at q = (1/7, 0, 0), ×6, 11 cm⁻¹, 1.9 km/s, 19 ps, 3.4%; branch 3 at q = (0, 0, 1/7), ×2, 19 cm⁻¹, 3.1 km/s, 13 ps, 2.7%; branch 3 at q = (1/7, 1/7, 1/7), ×12, 38 cm⁻¹, 2.8 km/s, 3.7 ps, 2.1%. The modes nearest Γ also stand for the longer waves that the mesh misses, so their shares, and those of the lowest frequencies, depend on the mesh. The four-phonon rates are sampled at random, so the lifetime and share of a mode that is scattered mostly that way can be far off.", "It would be 13% higher without four-phonon scattering, the same with one isotope of each element, and the same by relaxation times, which treat every collision as resisting the flow. Tunnelling between modes gives 38% of it, or 0.22 W/(m K), which is left out of the shares of the heat above. Our own correction for the longest sound waves, which phono3py's mesh samples poorly, gives 9% of the conductivity. In grains of 100 nm, whose walls scatter every phonon, it is 0.53 W/(m K), or 90% as much. That includes 0.22 W/(m K) of tunnelling, which was calculated again with the walls' scattering added to the modes' widths. Of the heat in those grains, tunnelling aside, half is carried below 31 cm⁻¹ and nine tenths below 88, and the lowest three branches carry 65%. Tunnelling isn't calculated again for the mean values without four-phonon scattering and with one isotope of each element, but is held at 0.22 W/(m K).", "By the fitted force constants, the lowest optical mode at Γ is 52 cm⁻¹, moving the atoms mostly perpendicular to c, with 53% of its kinetic energy on Se (43% on Se1 and 10% on Se2) and 45% on K (31% on K1 and 14% on K2); and the lowest mode of the waves that double the cell, at M, is 29 cm⁻¹, moving the atoms mostly perpendicular to c, with 54% of its kinetic energy on Se (38% on Se2 and 17% on Se1), 35% on K (18% on K1 and 17% on K2) and 11% on Mn. Under 40 cm⁻¹ the fit can be off by tens of cm⁻¹, and can hide a weak instability. A mode can be low because its atoms are heavy, so these shares needn't show which atom is held most loosely.", "At 600 K its phonons are strongly damped. Heat then also shifts their frequencies, which is left out, and can change the value by a third or more.", "A separate calculation of its harmonic spectrum, by frozen waves, found no imaginary mode at its own wavevectors.", "The remaining notes are on the crystal's structure and ground state.", "The spins lie 7.1 Å or more apart and hardly couple, so they would be paramagnetic at all but the lowest temperatures."]}, "run_times": {"this_property": ["Drawing of randomly displaced supercells: 2 s on 4 vCPUs (AMD EPYC).", "r²SCAN+rVV10 single point, 68 runs (spin-polarised): from 26 s (88 atoms, 2 k-points) to 4.0 min (110 atoms, 12 k-points) on 16 vCPUs (AMD EPYC), summing to 69 min.", "PBEsol+U single point (22 atoms, 3×3×3 k-mesh, spin-polarised): 45 s on 4 vCPUs (AMD EPYC).", "PBEsol+U single point (22 atoms, 80 k-points, spin-polarised): 22 s on 16 vCPUs (AMD EPYC).", "PBEsol+U relaxation (22 atoms, 3×3×3 k-mesh, spin-polarised, 4 steps): 20 s on 16 vCPUs (AMD EPYC).", "PBEsol+U single point with band energies, 2 runs (22 atoms, 80 k-points, spin-polarised): 33 s (bands at 16 k-points) and 39 s (bands at 28 k-points) on 16 vCPUs (AMD EPYC).", "PBEsol+U DFPT permittivity and Born charges with their ground state (22 atoms, 36 k-points, further k-points of its own for the field's response, spin-polarised): 1.8 min on 16 vCPUs (AMD EPYC).", "phono3py and FourPhonon, phonon Boltzmann transport with three-phonon scattering and randomly sampled four-phonon processes, after a fit of force constants to given forces (22 atoms, 343 three-phonon q-points): 3.5 min on 16 vCPUs (Intel Xeon).", "Together these used 20 vCPU-hours."]}}